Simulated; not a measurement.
{"formula": "ScTiB4", "space_group": "Immm", "property": "orbital make-up of the electronic states", "method": {"name": "r²SCAN, with Löwdin's projections of the states", "program": "our DFT code", "known_error": "In our tests on 61 crystals, our DFT code and VASP agreed within 0.05 eV on a centre and 1 point on a share nine times in ten, but another choice of orbitals often changes a share by 10 to 60% of itself, and typically moves a centre by 0.1 eV, or by 0.3 for an early metal's d and 0.7 for a metal's p."}, "notes": ["Our DFT code projects the states on free atoms' orbitals, made orthogonal by Löwdin's method, and our own script averages over energy, so counts and shares are approximate.", "A shell's centre is the mean energy of the middle 80% of its filled states, over all its element's atoms, and its marks are the means around their 10% and 90% points. Its count includes its share of the bonds, so a formally empty shell has one too.", "Energies are from the Fermi level, and states are counted down to −17 eV. A shell may have gaps between its marks, so its centre is a mean and needn't be a level. Weight in a distant band can pull a mark far out, and the centre too.", "Densities of states are of both spins, and are converged to about 5%, except beside narrow peaks and in dips. Those at the Fermi level are averaged over about 0.1 eV, so beside a steep edge they take in its tail.", "The rest of the states lies in shells that aren't named, such as most elements' outer s, or in no orbital, as between the atoms. Most metals' empty p shells aren't projected on, so their neighbours' counts and shares take in part of that weight.", "The d shell of Sc is wide enough to take in part of the neighbours' states, so its weight in the filled states and at the Fermi level can be too high."], "values": {"filled_shells": {"Sc 3d": {"electrons_per_atom": 1.9, "centre_eV": -2.91, "lower_mark_eV": -8.5, "upper_mark_eV": -0.5}, "Ti 3d": {"electrons_per_atom": 2.8, "centre_eV": -2.29, "lower_mark_eV": -6.9, "upper_mark_eV": -0.4}, "B 2p": {"electrons_per_atom": 2.6, "centre_eV": -4.07, "lower_mark_eV": -8.7, "upper_mark_eV": -1.6}}, "states_at_the_fermi_level_per_eV_per_atom": 0.21, "mean_states_per_eV_per_atom_in_ranges_from_the_fermi_level": {"−1.5 to 0 eV": 0.29, "−0.3 to 0 eV": 0.25, "0 to 0.3 eV": 0.19, "0 to 1.5 eV": 0.16}, "shares_at_the_fermi_level_percent": {"Ti 3d": 48, "Sc 3d": 27, "B 2p": 23, "the rest": 3}, "states_at_the_fermi_level_per_eV_per_atom_of_its_element": {"Sc 3d": 0.34, "Ti 3d": 0.61, "B 2p": 0.073}}, "structure": {"cell": {"a": 3.078, "b": 5.337, "c": 6.751}, "sites": [["Sc", "2a", 0, 0, 0], ["Ti", "2c", 0.5, 0.5, 0], ["B", "8l", 0, 0.3337, 0.2489]], "relaxed_in": "r²SCAN", "starting_structure": "a calculated one from the Alexandria database"}, "ground_state": {"method": "r²SCAN", "program": "our DFT code", "energy_above_hull_meV_per_atom": 20, "magnetic_order": "none"}, "notes_on_the_results": {"notes": ["Within 1.5 eV of the Fermi level the density of states, per eV and atom and averaged over about 0.1 eV, is highest (0.35) at the lower end of that range. Within 1.5 eV of the Fermi level it is lowest (0.084) at +0.90 eV.", "The remaining notes are on the crystal's structure and ground state.", "Another structure of this formula, one from OQMD in space group P6/mmm, lies 18 meV per atom below the crystal."]}, "run_times": {"this_property": ["Our DFT code, r²SCAN single point with density of states (6 atoms, 13×13×13 k-mesh, 25×25×25 k-mesh for the density of states): 21 s on 16 vCPUs (AMD EPYC)."]}}